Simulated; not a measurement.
{"formula": "Mg5Zn2Ga5", "space_group": "C2/m", "property": "orbital make-up of the electronic states", "method": {"name": "r²SCAN, with Löwdin's projections of the states", "program": "our DFT code", "known_error": "In our tests on 61 crystals, our DFT code and VASP agreed within 0.05 eV on a centre and 1 point on a share nine times in ten, but another choice of orbitals often changes a share by 10 to 60% of itself, and typically moves a centre by 0.1 eV, or by 0.3 for an early metal's d and 0.7 for a metal's p."}, "notes": ["Our DFT code projects the states on free atoms' orbitals, made orthogonal by Löwdin's method, and our own script averages over energy, so counts and shares are approximate.", "A shell's centre is the mean energy of the middle 80% of its filled states, over all its element's atoms, and its marks are the means around their 10% and 90% points. Its count includes its share of the bonds, so a formally empty shell has one too.", "In our tests against measurement (in arXiv:1505.05245 and arXiv:2007.11150), r²SCAN put the d states of Zn and Cd 1.6 to 3.2 eV too high.", "Energies are from the Fermi level, and states are counted down to −17 eV. A shell may have gaps between its marks, so its centre is a mean and needn't be a level. Weight in a distant band can pull a mark far out, and the centre too.", "Densities of states are of both spins, and are converged to about 5%, except beside narrow peaks and in dips. Those at the Fermi level are averaged over about 0.1 eV, so beside a steep edge they take in its tail.", "The rest of the states lies in shells that aren't named, such as most elements' outer s, or in no orbital, as between the atoms. Most metals' empty p shells aren't projected on, so their neighbours' counts and shares take in part of that weight."], "values": {"filled_shells": {"Zn 3d": {"electrons_per_atom": 10.0, "centre_eV": -7.92, "lower_mark_eV": -8.2, "upper_mark_eV": -7.6}, "Ga 4s": {"electrons_per_atom": 1.5, "centre_eV": -6.37, "lower_mark_eV": -9.4, "upper_mark_eV": -1.9}, "Ga 4p": {"electrons_per_atom": 3.1, "centre_eV": -3.1, "lower_mark_eV": -7.2, "upper_mark_eV": -0.6}}, "states_at_the_fermi_level_per_eV_per_atom": 0.34, "mean_states_per_eV_per_atom_in_ranges_from_the_fermi_level": {"−1.5 to 0 eV": 0.31, "−0.3 to 0 eV": 0.34, "0 to 0.3 eV": 0.33, "0 to 1.5 eV": 0.34}, "shares_at_the_fermi_level_percent": {"Ga 4p": 62, "Ga 4s": 10, "Zn 3d": 1, "the rest": 27}, "states_at_the_fermi_level_per_eV_per_atom_of_its_element": {"Zn 3d": 0.013, "Ga 4s": 0.083, "Ga 4p": 0.51}}, "structure": {"cell": {"a": 14.252, "b": 4.277, "c": 9.308, "beta": 128.95}, "sites": [["Mg", "2a", 0, 0, 0], ["Mg", "4i", 0.0973, 0, 0.4093], ["Mg", "4i", 0.1839, 0, 0.8321], ["Zn", "4i", 0.3498, 0, 0.7532], ["Ga", "2d", 0, 0.5, 0.5], ["Ga", "4i", 0.2653, 0, 0.327], ["Ga", "4i", 0.4361, 0, 0.1446]], "relaxed_in": "r²SCAN", "starting_structure": "a calculated one from the Alexandria database"}, "ground_state": {"method": "r²SCAN", "program": "our DFT code", "energy_above_hull_meV_per_atom": 67, "magnetic_order": "none"}, "notes_on_the_results": {"notes": ["Within 1.5 eV of the Fermi level the density of states, per eV and atom and averaged over about 0.1 eV, is highest (0.36) at +0.45 eV. Within 1.5 eV of the Fermi level it is lowest (0.28) at −1.15 eV."]}, "run_times": {"this_property": ["Our DFT code, r²SCAN single point with density of states (12 atoms, 9×9×9 k-mesh, 17×17×17 k-mesh for the density of states): 1.9 min on 16 vCPUs (AMD EPYC)."]}}